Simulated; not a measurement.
{"formula": "CrSiPO", "space_group": "P4/nmm", "property": "Bader charges", "method": {"name": "r²SCAN, with Bader's analysis of the density", "program": "our DFT code", "known_error": "In our tests on over 100 crystals, our DFT code's and VASP's mean charges of an element differed by 0.01 e in the median, and by about 0.3 e at most, in perchlorates, where our DFT code's match a calculation with all the electrons."}, "notes": ["A Bader charge is not an oxidation state: in a salt it's usually smaller, and in an alloy it also counts how the atoms share the space.", "Our own script averages the atoms' charges, and gives any maximum of the density on a bond between two like atoms of a non-metal or metalloid to those atoms.", "Electrons between the atoms, as in an electride, count as an atom's unless the density has a maximum there.", "The remaining notes are on the crystal's structure and ground state.", "r²SCAN can give a metal moments that are too large, or that the real one lacks, and can choose the wrong order."], "caution": "The crystal's structure or ground state is in some doubt; see the notes after the results.", "values": {"mean_charges_e": {"Cr": 1.46, "Si": 1.13, "P": -1.25, "O": -1.34}, "mean_basin_volumes_Å3": {"Cr": 12.1, "Si": 13.8, "P": 25.0, "O": 14.2}}, "structure": {"origin_choice": 2, "cell": {"a": 4.035, "c": 8.006}, "sites": [["Cr", "2c", 0.25, 0.25, 0.5314], ["Si", "2a", 0.75, 0.25, 0], ["P", "2c", 0.25, 0.25, 0.8554], ["O", "2b", 0.75, 0.25, 0.5]], "relaxed_in": "r²SCAN", "starting_structure": "a calculated one from the Open Quantum Materials Database"}, "ground_state": {"method": "r²SCAN", "program": "our DFT code", "energy_above_hull_meV_per_atom": 685, "magnetic_order": "antiferromagnetic"}, "notes_on_the_results": {"notes": ["The remaining notes are on the crystal's structure and ground state.", "The crystal's relaxation moved far from the starting structure.", "Another structure of this formula, one from OQMD in space group Pmc2_1, lies 292 meV per atom below the crystal.", "In its magnetic order, a distortion strains the crystal by up to 0.4%, which is averaged out in the structure that is given."]}, "run_times": {"this_property": ["Our DFT code, r²SCAN single point with Bader charges (32 atoms, 216 k-points, spin-polarised): 85 s on 16 vCPUs (AMD EPYC)."]}}